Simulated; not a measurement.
{"formula": "LiMoF6", "space_group": "C2/m", "property": "a calculation that gave no result", "of": {"calculation": "magnetocrystalline anisotropy", "settings": {"functional": "r2SCAN", "self-consistent": false}}, "method": {"name": "magnetocrystalline anisotropy, for the crystal as relaxed in r²SCAN+U (U = 2.7 eV on Mo)", "program": "dft"}, "notes": ["The remaining notes are on the crystal's structure and ground state.", "The gap in r²SCAN+U may be too narrow, but a U on Mo or W can also open a gap in a crystal that is really a metal.", "r²SCAN+U can choose the wrong magnetic order, or give one to a crystal that really has none.", "A U can give moments to a compound with one d electron that really has none, as it does the metal SrVO₃, and VO₂, whose ions really pair.", "With a U, an order of the d orbitals can distort a crystal far more than it really does."], "caution": "The crystal's structure or ground state is in some doubt; see the notes after the results.", "structure": {"cell": {"a": 9.06, "b": 5.582, "c": 5.211, "beta": 124.7}, "sites": [["Li", "2a", 0, 0, 0], ["Mo", "2d", 0, 0.5, 0.5], ["F", "4i", 0.2559, 0, 0.1468], ["F", "8j", 0.0517, 0.2564, 0.3138]], "relaxed_in": "r²SCAN+U (U = 2.7 eV on Mo)", "starting_structure": "a calculated one, made by putting other elements into a structure from the Materials Project or the Crystallography Open Database and relaxing it with the learned potential PET-OMat"}, "ground_state": {"method": "r²SCAN+U", "program": "dft", "energy_above_hull_meV_per_atom": 0, "magnetic_order": "ferromagnetic", "kind_of_order_is_decided_in_this_method": false}, "notes_on_the_results": {"notes": ["The anisotropy is not settled, since second variation couldn't be solved, and self-consistent runs alone aren't made for an order of so low a symmetry. The finest k-mesh has 125 points, with a smearing of 0.05 eV.", "The remaining notes are on the crystal's structure and ground state.", "The crystal's relaxation moved far from the starting structure.", "The crystal's relaxation began in space group Fm-3m with 8 atoms in the primitive cell, and didn't keep that symmetry.", "The magnetic order is undecided, since the lowest states are too close to rank with confidence.", "The gap depends on the order: in r²SCAN+U and on the same k-points, another state, with opposed spins and no net moment, has a gap that is 0.06 eV wider."]}, "run_times": {"this_calculation": ["r²SCAN single point with force-theorem magnetic anisotropy, stopped by an error (8 atoms, 75 k-points, spin-polarised): 6 s on 16 vCPUs (AMD EPYC).", "r²SCAN single point, 2 runs (8 atoms, spin-polarised): 7 s (75 k-points) and 22 s (5×5×5 k-mesh) on 4 vCPUs.", "pymatgen, Ewald sums of magnetic dipoles: 1 s on 4 vCPUs (AMD EPYC).", "Together these used 3.6 vCPU-minutes."]}}